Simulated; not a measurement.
{"formula": "AsOF3", "space_group": "P1", "property": "spin–orbit splittings at the band edges", "method": {"name": "r²SCAN with spin–orbit coupling", "program": "dft", "known_error": "In our tests on 11 semiconductors with no atom heavier than tellurium, r²SCAN's split-off energies were typically 5% under the measured ones (in Carrier and Wei, arXiv:cond-mat/0403409), while its gaps are usually too narrow, and its spin splittings have had only one test against measurement (Sakano et al., arXiv:1205.3005)."}, "notes": ["The bands, and so the gap, were made self-consistent with spin–orbit coupling, with no atom moved.", "The remaining notes are on the crystal's structure and ground state.", "The gap of a halide in r²SCAN+rVV10 is typically 25 to 35% too narrow, by our tests."], "caution": "The crystal's structure or ground state is in some doubt; see the notes after the results.", "values": {"r²SCAN_gap_without_the_coupling_eV": 4.49, "r²SCAN_gap_with_the_coupling_eV": 4.49, "valence_top_at": "Γ", "conduction_bottom_at": "Γ", "valence_spin_splitting_meV": 0, "valence_spin_splitting_coefficient_α_eV_Å": "under 0.05", "conduction_spin_splitting_meV": 0, "conduction_spin_splitting_coefficient_α_eV_Å": "under 0.05"}, "structure": {"cell": {"a": 5.243, "b": 5.217, "c": 5.27, "alpha": 87.98, "beta": 89.53, "gamma": 118.24}, "sites": [["As", "1a", 0, 0, 0], ["As", "1a", 0.4631, 0.8789, 0.6945], ["O", "1a", 0.1859, 0.7917, 0.8968], ["O", "1a", 0.6999, 0.7674, 0.7862], ["F", "1a", -0.1579, 0.7373, 0.237], ["F", "1a", 0.2812, 0.2141, 0.1847], ["F", "1a", 0.6341, 0.2287, 0.5958], ["F", "1a", 0.3281, 0.7146, 0.4262], ["F", "1a", 0.7966, 0.168, 0.0846], ["F", "1a", 1.1552, 0.2447, 0.7416]], "relaxed_in": "r²SCAN+rVV10", "starting_structure": "a guess, made by putting other elements into another crystal's structure, and relaxing or resizing it with learned potentials"}, "ground_state": {"method": "r²SCAN+rVV10", "program": "dft", "energy_above_hull_meV_per_atom": 6, "magnetic_order": "none"}, "notes_on_the_results": {"notes": ["Without the coupling, neither edge is a threefold level that lies clear of the other bands, so no split-off energy is given.", "Spins at the valence edge: the band's two branches lie within 1 meV of each other. Near Γ they have no splitting that is linear in k, or one with a coefficient under 0.05 eV Å. The fit gives about 0.009, which is too small to be resolved here.", "Spins at the conduction edge: the band's two branches lie within 1 meV of each other. Near Γ they have no splitting that is linear in k, or one with a coefficient under 0.05 eV Å. The fit gives about 0.014, which is too small to be resolved here.", "The remaining notes are on the crystal's structure and ground state.", "The crystal's relaxation moved far from the starting structure.", "The crystal lies 6 meV per atom above another structure of this formula, one from our own calculations in space group P-1, made of separate As₄O₄F₁₂ molecules."]}, "run_times": {"this_property": ["r²SCAN single point (10 atoms, 90 k-points): 9 s on 4 vCPUs (AMD EPYC).", "r²SCAN single point (10 atoms, 7×7×7 k-mesh): 11 s on 16 vCPUs (AMD EPYC).", "r²SCAN single point with band energies (10 atoms, 90 k-points, bands at 258 k-points): 13 s on 16 vCPUs (AMD EPYC).", "r²SCAN single point with band energies (10 atoms, 90 k-points, bands at 7 k-points): 11 s on 4 vCPUs (AMD EPYC).", "r²SCAN+SOC single point with band energies (10 atoms, 90 k-points, with a search for the band edges over many further k-points): 24 s on 16 vCPUs (AMD EPYC).", "Together these used 14 vCPU-minutes."]}}